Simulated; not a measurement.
{"formula": "Mg3RuPd2Sn3", "space_group": "P-62m", "property": "orbital make-up of the electronic states", "method": {"name": "r²SCAN, with Löwdin's projections of the states", "program": "our DFT code", "known_error": "In our tests on 61 crystals, our DFT code and VASP agreed within 0.05 eV on a centre and 1 point on a share nine times in ten, but another choice of orbitals often changes a share by 10 to 60% of itself, and typically moves a centre by 0.1 eV, or by 0.3 for an early metal's d and 0.7 for a metal's p."}, "notes": ["Our DFT code projects the states on free atoms' orbitals, made orthogonal by Löwdin's method, and our own script averages over energy, so counts and shares are approximate.", "A shell's centre is the mean energy of the middle 80% of its filled states, over all its element's atoms, and its marks are the means around their 10% and 90% points. Its count includes its share of the bonds, so a formally empty shell has one too.", "Energies are from the Fermi level, and states are counted down to −12 eV, or −17 for Sn 5s and Sn 5p. A shell may have gaps between its marks, so its centre is a mean and needn't be a level. Weight in a distant band can pull a mark far out, and the centre too.", "Densities of states are of both spins, and are converged to about 5%, except beside narrow peaks and in dips. Those at the Fermi level are averaged over about 0.1 eV, so beside a steep edge they take in its tail.", "The rest of the states lies in shells that aren't named, such as most elements' outer s, or in no orbital, as between the atoms. Most metals' empty p shells aren't projected on, so their neighbours' counts and shares take in part of that weight.", "These states are calculated without spin–orbit coupling, which would split Sn 5p."], "structure": {"cell": {"a": 7.566, "c": 3.369}, "sites": [["Mg", "3f", 0.3845, 0, 0], ["Ru", "1a", 0, 0, 0], ["Pd", "2d", "1/3", "2/3", 0.5], ["Sn", "3g", 0.7203, 0, 0.5]], "relaxed_in": "r²SCAN", "starting_structure": "a calculated one from the Alexandria database"}, "values": {"filled_shells": {"Ru 4d": {"electrons_per_atom": 7.7, "centre_eV": -2.3, "lower_mark_eV": -4.6, "upper_mark_eV": -0.8}, "Pd 4d": {"electrons_per_atom": 9.5, "centre_eV": -3.32, "lower_mark_eV": -4.5, "upper_mark_eV": -2.1}, "Sn 5s": {"electrons_per_atom": 1.5, "centre_eV": -7.84, "lower_mark_eV": -9.8, "upper_mark_eV": -2.6}, "Sn 5p": {"electrons_per_atom": 3.1, "centre_eV": -3.39, "lower_mark_eV": -6.3, "upper_mark_eV": -0.8}}, "states_at_the_fermi_level_per_eV_per_atom": 0.38, "mean_states_per_eV_per_atom_in_ranges_from_the_fermi_level": {"−1.5 to 0 eV": 0.47, "−0.3 to 0 eV": 0.39, "0 to 0.3 eV": 0.48, "0 to 1.5 eV": 0.35}, "shares_at_the_fermi_level_percent": {"Sn 5p": 36, "Ru 4d": 30, "Pd 4d": 8, "Sn 5s": 6, "the rest": 20}, "states_at_the_fermi_level_per_eV_per_atom_of_its_element": {"Ru 4d": 1.04, "Pd 4d": 0.14, "Sn 5s": 0.074, "Sn 5p": 0.41}}, "ground_state": {"method": "r²SCAN", "program": "our DFT code", "energy_above_hull_meV_per_atom": 8, "magnetic_order": "none"}, "notes_on_the_results": {"notes": ["Within 1.5 eV of the Fermi level the density of states, per eV and atom and averaged over about 0.1 eV, is highest (0.87) at −1.35 eV. Within 1.5 eV of the Fermi level it is lowest (0.21) at −0.85 eV."]}, "run_times": {"this_property": ["Our DFT code, r²SCAN single point with density of states (9 atoms, 396 k-points, 1,900-point k-mesh for the density of states): 22 s on 16 vCPUs (AMD EPYC)."]}}